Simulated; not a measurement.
{"material": "amorphous Ge₂Y₂O₇ on 4H-SiC", "family": "amorphous insulators on GaN and silicon carbide", "design": {"channel": "4H-SiC", "host": "Y", "guest": "Ge", "share": 0.5, "nitrogen": 0}, "what": "one cell of amorphous Ge₂Y₂O₇", "formula": "Y20Ge20O70", "method": "Quenched from the melt with the learned potential PET-MAD, which also gave the vibrations, and relaxed with its cell in r²SCAN (our DFT code). The gap with vibrations is from one snapshot, so its difference from the gap at rest is noisy. A gap is at Γ. It passes over one filled level for every 20 anions, and up to as many empty ones that are spread over fewer than ten atoms. The optical permittivity is from r²SCAN in VASP.", "check_against_measurements": {"summary": "Barriers for holes were compared with 18 photoemission values from three groups, mostly of simple oxides on GaN. A change of insulator within one group's values was 0.63 eV off, against 1.03 eV for predicting no change, but among the metal oxides alone it was hardly better than predicting no change. Barriers for electrons failed the same check (1.6 eV off, no better than no change), and oxynitrides, the interface's own dipole and the other properties are unchecked.", "properties": {"barrier for holes": {"bar": "missed, with an error in a change of 0.63 eV, where 0.5 was allowed and predicting no change gives 1.03", "least_change_taken_as_resolved": "0.65 eV"}}, "failed": {"barrier for electrons": "an error in a change of 1.63 eV, against a bar of 0.50 and 1.60 for predicting no change"}}, "known_limit": "Against 12 measured cases on GaN and SiC, ten of this method's conduction edges were within about 0.8 eV, as often high as low. MgO's was about 3 eV too low, and that of an oxide of Al and Ti 1.5 eV too high. So a change in the barrier for electrons between insulators was no better than predicting none.", "caveats": ["By our own rule, a cell is partly crystallised if its cations' strongest Bragg peak is over half a perfect crystal's. Glassy ones have 0.15 to 0.4 of it, and some lie between.", "The hybrid's gaps of these glasses can miss those of real films by about 2 eV either way. Silica's is 9.9 eV against a measured 8.9 (Afanas'ev and Stesmans, 2000), and MgO's barriers on GaN are 2.3 eV for holes and 0.1 for electrons, against a measured 1.2 and 2.8 (Supardan and colleagues, 2019)."], "quench_ps": 14.1, "partly_crystallised": false, "density_g_cm3": 4.699, "optical_permittivity_zz": 3.366, "gap_ev": {"r2scan": 3.94, "hse06": 5.048, "dielectric_dependent_pbe0": 6.255, "dielectric_dependent_pbe0_with_vibrations": 5.94}, "cations": {"Ge": {"anions_around": 4.35, "median_bond_angstrom": 1.773}, "Y": {"anions_around": 6.7, "median_bond_angstrom": 2.315}}, "largest_force_left_ev_angstrom": 0.053, "structure_from_learned_potential": {"lattice_angstrom": [[11.611, 0.0, 0.0], [0.0, 11.611, 0.0], [0.0, 0.0, 11.611]], "sites_fractional": [["Ge", 0.6688, 0.1354, 0.1481], ["O", 0.672, 0.5066, 0.9952], ["O", 0.237, 0.4865, 0.8466], ["Y", 0.9102, 0.7577, 0.2313], ["O", 0.1032, 0.6544, 0.4625], ["Y", 0.9771, 0.052, 0.3132], ["O", 0.2971, 0.1367, 0.8615], ["O", 0.9217, 0.7742, 0.5951], ["Y", 0.9098, 0.5904, 0.5042], ["O", 0.6188, 0.1761, 0.2868], ["O", 0.0555, 0.7681, 0.1269], ["O", 0.6581, 0.8114, 0.9833], ["O", 0.0667, 0.292, 0.7933], ["Y", 0.1007, 0.8531, 0.4956], ["O", 0.0464, 0.0576, 0.8731], ["Ge", 0.5779, 0.9065, 0.8941], ["O", 0.0974, 0.8756, 0.6892], ["Y", 0.7228, 0.8066, 0.6327], ["O", 0.1961, 0.919, 0.9844], ["O", 0.5995, 0.5393, 0.2341], ["Y", 0.417, 0.6118, 0.1824], ["O", 0.7456, 0.2267, 0.6014], ["O", 0.1872, 0.6685, 0.9573], ["Y", 0.205, 0.9703, 0.8039], ["O", 0.9744, 0.1275, 0.6409], ["Ge", 0.2651, 0.3931, 0.2227], ["O", 0.8398, 0.1122, 0.4285], ["Ge", 0.9173, 0.4327, 0.2821], ["O", 0.3327, 0.9964, 0.1657], ["Y", 0.2398, 0.1156, 0.0462], ["O", 0.0614, 0.4247, 0.2125], ["O", 0.309, 0.7713, 0.1305], ["Y", 0.6528, 0.1501, 0.7495], ["Ge", 0.9852, 0.1696, 0.7903], ["Y", 0.6031, 0.5721, 0.4272], ["O", 0.6649, 0.028, 0.8939], ["Ge", 0.9031, 0.5757, 0.7977], ["Ge", 0.3538, 0.6828, 0.6138], ["O", 0.333, 0.7052, 0.7635], ["O", 0.5217, 0.7969, 0.1545], ["O", 0.7569, 0.69, 0.1352], ["O", 0.7486, 0.0018, 0.6393], ["Ge", 0.0457, 0.2674, 0.1601], ["O", 0.9616, 0.5092, 0.6726], ["O", 0.8061, 0.1461, 0.0914], ["Y", 0.1089, 0.4656, 0.0067], ["Ge", 0.1883, 0.5313, 0.4519], ["O", 0.0788, 0.1171, 0.1614], ["O", 0.6872, 0.8384, 0.2976], ["O", 0.4804, 0.068, 0.7049], ["Ge", 0.7103, 0.5481, 0.1353], ["Ge", 0.4779, 0.3122, 0.0896], ["O", 0.4791, 0.6976, 0.3529], ["Ge", 0.5521, 0.8298, 0.3686], ["O", 0.3033, 0.8092, 0.5508], ["O", 0.1186, 0.4048, 0.497], ["Ge", 0.8374, 0.1049, 0.5774], ["O", 0.9883, 0.3069, 0.0269], ["O", 0.9726, 0.8722, 0.3614], ["O", 0.824, 0.9044, 0.1236], ["O", 0.4847, 0.277, 0.7424], ["Y", 0.421, 0.9723, 0.5487], ["Y", 0.2114, 0.1962, 0.4859], ["O", 0.8648, 0.8831, 0.8088], ["O", 0.8456, 0.1729, 0.8491], ["O", 0.119, 0.0395, 0.4334], ["O", 0.4093, 0.1833, 0.1065], ["O", 0.2644, 0.0644, 0.6469], ["Y", 0.4274, 0.117, 0.2886], ["Ge", 0.6776, 0.8491, 0.1388], ["O", 0.4362, 0.917, 0.9526], ["O", 0.6014, 1.0, 0.1303], ["O", 0.6238, 0.2703, 0.0778], ["O", 0.9386, 0.2668, 0.2758], ["O", 0.4413, 0.3772, 0.9603], ["Y", 0.137, 0.4221, 0.6934], ["O", 0.5226, 0.5027, 0.7716], ["Ge", 0.3112, 0.6137, 0.8856], ["Ge", 0.54, 0.3763, 0.8489], ["O", 0.2902, 0.2927, 0.6461], ["Ge", 0.9704, 0.8093, 0.7361], ["O", 0.1968, 0.3041, 0.0979], ["Ge", 0.3582, 0.1686, 0.7251], ["O", 0.8149, 0.4377, 0.1621], ["O", 0.7689, 0.6387, 0.7682], ["O", 0.572, 0.3938, 0.4845], ["O", 0.0064, 0.6873, 0.8165], ["Y", 0.6105, 0.645, 0.8753], ["O", 0.9236, 0.4882, 0.9168], ["O", 0.5761, 0.8513, 0.5188], ["Y", 0.8557, 0.0022, 0.9571], ["O", 0.2578, 0.2682, 0.3128], ["O", 0.3867, 0.1383, 0.4663], ["O", 0.4573, 0.9454, 0.3566], ["O", 0.9285, 0.5859, 0.3099], ["Y", 0.8069, 0.3323, 0.9867], ["O", 0.2713, 0.5487, 0.5879], ["O", 0.4262, 0.3984, 0.2015], ["Ge", 0.1782, 0.7866, 0.0525], ["O", 0.254, 0.5162, 0.1262], ["O", 0.6754, 0.3174, 0.8479], ["Ge", 0.4108, 0.8867, 0.1026], ["O", 0.7396, 0.6598, 0.5062], ["O", 0.2899, 0.5078, 0.344], ["O", 0.434, 0.6271, 0.9712], ["Y", 0.4427, 0.4213, 0.6107], ["O", 0.582, 0.8161, 0.7729], ["O", 0.4811, 0.6125, 0.5774], ["Y", 0.7133, 0.277, 0.4235], ["O", 0.8288, 0.4225, 0.411]]}, "structure_after_r2scan": {"lattice_angstrom": [[11.334, 0.078, 0.023], [0.078, 11.354, -0.154], [0.023, -0.154, 11.949]], "sites_fractional": [["Ge", 0.6667, 0.1399, 0.1474], ["O", 0.6707, 0.5109, 0.9972], ["O", 0.2495, 0.4877, 0.828], ["Y", 0.9126, 0.7534, 0.2382], ["O", 0.0977, 0.6576, 0.4742], ["Y", 0.9738, 0.0466, 0.3123], ["O", 0.3058, 0.1283, 0.8568], ["O", 0.9152, 0.775, 0.6012], ["Y", 0.9068, 0.5869, 0.5071], ["O", 0.6197, 0.1754, 0.2861], ["O", 0.0528, 0.769, 0.1279], ["O", 0.6667, 0.8149, 0.9864], ["O", 0.0872, 0.3075, 0.8183], ["Y", 0.0979, 0.8591, 0.5022], ["O", 0.065, 0.0636, 0.8771], ["Ge", 0.5835, 0.9112, 0.9019], ["O", 0.0969, 0.8767, 0.6912], ["Y", 0.717, 0.8083, 0.6311], ["O", 0.194, 0.9096, 0.9775], ["O", 0.5953, 0.5359, 0.2315], ["Y", 0.4078, 0.6095, 0.1899], ["O", 0.7445, 0.2312, 0.6083], ["O", 0.1802, 0.6616, 0.9508], ["Y", 0.2248, 0.9518, 0.8003], ["O", 0.991, 0.1562, 0.6524], ["Ge", 0.2453, 0.3943, 0.2207], ["O", 0.8567, 0.1177, 0.4454], ["Ge", 0.9104, 0.4284, 0.2839], ["O", 0.3258, 0.9945, 0.1645], ["Y", 0.2384, 0.1069, 0.0363], ["O", 0.0675, 0.4061, 0.2299], ["O", 0.3068, 0.7671, 0.1267], ["Y", 0.6549, 0.1489, 0.7517], ["Ge", 0.0028, 0.1808, 0.8034], ["Y", 0.6041, 0.5639, 0.4223], ["O", 0.6697, 0.0351, 0.8969], ["Ge", 0.8999, 0.5596, 0.7863], ["Ge", 0.354, 0.6877, 0.6138], ["O", 0.3217, 0.7216, 0.7586], ["O", 0.5247, 0.7919, 0.1535], ["O", 0.7575, 0.6929, 0.1402], ["O", 0.7748, 0.0033, 0.6517], ["Ge", 0.0394, 0.2594, 0.159], ["O", 0.9437, 0.4806, 0.6622], ["O", 0.8044, 0.15, 0.0863], ["Y", 0.119, 0.4434, 0.9818], ["Ge", 0.1866, 0.5338, 0.4527], ["O", 0.0715, 0.1065, 0.157], ["O", 0.6908, 0.8459, 0.2964], ["O", 0.4849, 0.0695, 0.6919], ["Ge", 0.7065, 0.55, 0.1349], ["Ge", 0.4696, 0.3141, 0.0895], ["O", 0.4801, 0.6986, 0.3556], ["Ge", 0.5552, 0.8338, 0.3677], ["O", 0.3023, 0.812, 0.5478], ["O", 0.1172, 0.4048, 0.4953], ["Ge", 0.8531, 0.1167, 0.5909], ["O", 0.9861, 0.3053, 0.0307], ["O", 0.9704, 0.8689, 0.3682], ["O", 0.8314, 0.9104, 0.1317], ["O", 0.4774, 0.2791, 0.7472], ["Y", 0.4163, 0.9797, 0.5382], ["Y", 0.2055, 0.2036, 0.4817], ["O", 0.8823, 0.8693, 0.8324], ["O", 0.8569, 0.1787, 0.8534], ["O", 0.1195, 0.0409, 0.4299], ["O", 0.4121, 0.1768, 0.1], ["O", 0.2618, 0.0597, 0.6461], ["Y", 0.4177, 0.1236, 0.2844], ["Ge", 0.6825, 0.8512, 0.1407], ["O", 0.437, 0.9186, 0.958], ["O", 0.6004, 0.0004, 0.1281], ["O", 0.6217, 0.2797, 0.0858], ["O", 0.9206, 0.2622, 0.269], ["O", 0.4319, 0.3825, 0.9657], ["Y", 0.1347, 0.4251, 0.6879], ["O", 0.521, 0.5055, 0.776], ["Ge", 0.3109, 0.6216, 0.8746], ["Ge", 0.5296, 0.379, 0.854], ["O", 0.2845, 0.2923, 0.6442], ["Ge", 0.9744, 0.7999, 0.7374], ["O", 0.1959, 0.2941, 0.0949], ["Ge", 0.355, 0.1672, 0.722], ["O", 0.8219, 0.4458, 0.1582], ["O", 0.7681, 0.6356, 0.7618], ["O", 0.5663, 0.3889, 0.4862], ["O", 0.0203, 0.6606, 0.7832], ["Y", 0.6148, 0.6484, 0.8772], ["O", 0.9223, 0.4823, 0.9075], ["O", 0.5804, 0.8647, 0.5134], ["Y", 0.8695, 0.0041, 0.9644], ["O", 0.2519, 0.2662, 0.3089], ["O", 0.3852, 0.1479, 0.4622], ["O", 0.4543, 0.949, 0.3513], ["O", 0.9359, 0.5805, 0.3187], ["Y", 0.8025, 0.3334, 0.9868], ["O", 0.2734, 0.5495, 0.5841], ["O", 0.4143, 0.3974, 0.2026], ["Ge", 0.1745, 0.7798, 0.049], ["O", 0.2413, 0.5145, 0.1217], ["O", 0.6677, 0.3154, 0.855], ["Ge", 0.4119, 0.8838, 0.103], ["O", 0.7355, 0.6625, 0.5022], ["O", 0.2785, 0.5162, 0.3374], ["O", 0.4327, 0.6388, 0.9591], ["Y", 0.4445, 0.4223, 0.617], ["O", 0.5848, 0.8213, 0.7795], ["O", 0.4877, 0.6176, 0.583], ["Y", 0.711, 0.2671, 0.429], ["O", 0.809, 0.4264, 0.4035]]}, "run_times": ["r²SCAN and HSE06 on the channel's crystal in our DFT code (8 atoms): 8 s on 16 vCPUs (Intel Xeon).", "melt, quench and vibrations of the glass with PET-MAD, 6 runs (110 atoms): 1,279 to 2,156 s each on 4 vCPUs (AMD EPYC, Intel Xeon).", "r²SCAN relaxation of the glass in our DFT code, 6 runs (110 atoms): 194 to 451 s each on 16 vCPUs (AMD EPYC, Intel Xeon).", "levels of the glass in our DFT code, once with HSE06 and twice with dielectric-dependent PBE0, 6 runs (110 atoms): 304 to 824 s each on 16 vCPUs (AMD EPYC, Intel Xeon).", "melt and quench of the insulator on the channel with PET-MAD, 10 runs (279 atoms): 930 to 4,121 s each on 16 vCPUs (AMD EPYC).", "r²SCAN relaxation of the stack in our DFT code, 10 runs (375 atoms): 166 to 498 s each on 16 vCPUs (AMD EPYC, Intel Xeon)."]}